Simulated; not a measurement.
{"formula": "Zn2GaPN4", "space_group": "I-4", "property": "point defect", "of": {"defect": "Li on Zn's site", "site": ["Zn", "2c", 0, 0.5, 0.25]}, "method": {"name": "DD-RSH-CAM supercell at one k-point, with the atoms held where r²SCAN left them after a search in PBEsol, and corrected for its size", "program": "VASP 6.6.1, with our DFT code for the band gap and the permittivities, and pydefect 0.10.1 for the correction", "known_error": "Four deep acceptors' levels were 0.4 to 1.2 eV deeper than measured."}, "notes": ["Only the nearest neighbours are listed, so longer bonds may be left out.", "The remaining notes are on the crystal's structure and ground state.", "The gap in r²SCAN is typically 20 to 30% too narrow, by our tests."], "caution": "Some of these results are doubtful; see the notes after them.", "structure": {"cell": {"a": 4.471, "c": 8.479}, "sites": [["Zn", "2a", 0, 0, 0], ["Zn", "2c", 0, 0.5, 0.25], ["Ga", "2b", 0, 0, 0.5], ["P", "2d", 0, 0.5, 0.75], ["N", "8g", 0.2047, 0.7216, 0.6363]], "relaxed_in": "r²SCAN", "starting_structure": "a calculated one from the Alexandria database"}, "values": {"host_band_gap_eV": 4.46, "stable_charges": [0, -1], "further_charges_may_be_stable": true, "transition_levels": [{"charges": "0/-1", "above_valence_band_eV": 0.9, "below_conduction_band_eV": 3.56}]}, "ground_state": {"method": "r²SCAN", "program": "our DFT code", "energy_above_hull_meV_per_atom": 12, "magnetic_order": "none"}, "notes_on_the_results": {"notes": ["Charges from +1 to −1 were calculated, in a supercell of 80 atoms whose images lie 9.6 Å apart. There, at one mean-value k-point, away from Γ, VASP relaxed seven defect structures with PBEsol, and then, with r²SCAN, the best at each charge that the defect held. A relaxation stops, often at its first step in the second functional, once it is predicted to gain under 4 meV more in the first or 8 meV in the second, and that gain is counted. One that runs out of steps may have up to 50 meV left. The size correction (after Kumagai and Oba) uses a static permittivity of 9.9 to 10.0 by axis. Of two sites it is on the one that is lowest at a charge of −1, by 0.20 eV in PBEsol. Its other charges were started only there, and on another site its levels may differ.", "VASP then ran DD-RSH-CAM on two of the defect's structures and on the perfect cell, with the atoms held. Those are the states that were stable in r²SCAN or might become so, and the hybrid hasn't tested any other charge. The valence-band top is the perfect cell's highest level, moved by r²SCAN's step from its k-point to the true top, and the gap of 4.5 eV is DD-RSH-CAM's by our DFT code. DD-RSH-CAM's share of exact exchange falls from 100% at short range to 20% at long range, which is the inverse of the crystal's electronic permittivity, and is half way between at 0.3 Å.", "As the Fermi level rises through the gap, the defect's charge goes from 0 to −1. (0/−1) lies 0.90 eV above the valence-band top and 3.56 eV below the conduction-band bottom. No positive state was found to be stable in the gap (but no starting structure put a second hole into the first one's distortion).", "Counting from the valence-band top, the study from r²SCAN's energies, in HSE06's gap of 3.9 eV, has (0/−1) at 0.54 eV. That puts (0/−1) 3.34 eV below HSE06's conduction-band bottom. That study's energy at a charge of 0 isn't plain r²SCAN's, whose self-interaction tends to spread a carrier. The trapped hole's energy is taken from its orbital, as calculated in the same structure without that carrier.", "At a charge of −1, it has 4 N at 2.09 Å, where Zn had 4 N at 2.05 Å. At a charge of 0, with one unpaired electron and 58% of the atoms' spin on one N, it has 4 N at 2.00 to 2.38 Å, where Zn had 4 N at 2.05 Å.", "At a charge of 0, DD-RSH-CAM leaves a force of 0.9 eV/Å, net of any in the perfect cell, on an atom, so that state might gain up to some tenths of an eV by relaxing. With self-interaction taken out, the study in r²SCAN traps a hole 0.54 eV from the valence-band top, at a charge of 0. Methods can differ by half an eV or more on such a carrier, even on one structure.", "The remaining notes are on the crystal's structure and ground state.", "The crystal lies 12 meV per atom above another structure of this formula, one from our own calculations in space group Pc."]}, "run_times": {"this_property": ["Our DFT code, r²SCAN DFPT permittivity and Born charges with their ground state (8 atoms, 5×5×5 k-mesh, further k-points of its own for the field's response): 16 s on 4 vCPUs (AMD EPYC).", "Our DFT code, RPA@r²SCAN dielectric matrix at one q-point with its ground state (8 atoms, 9 k-points, 761 empty bands, 150 eV screening cutoff): 13 s on 4 vCPUs (AMD EPYC).", "Our DFT code, DD-RSH-CAM single point (8 atoms, 5×5×5 k-mesh): 21 s on 16 vCPUs (AMD EPYC).", "Our DFT code, DD-RSH-CAM's screened stand-in single point with band energies (8 atoms, 5×5×5 k-mesh, bands at 3 k-points): 29 s on 16 vCPUs (AMD EPYC).", "Our DFT code, r²SCAN single point (8 atoms, 5×5×5 k-mesh): 6 s on 4 vCPUs (AMD EPYC).", "Our DFT code, HSE06 single point with band energies (8 atoms, 5×5×5 k-mesh, bands at 3 k-points): 32 s on 16 vCPUs (AMD EPYC).", "Our DFT code, r²SCAN single point with band energies (8 atoms, 245 k-points, bands at 4 k-points): 9 s on 4 vCPUs (AMD EPYC).", "Our DFT code, r²SCAN DFPT Γ-point phonons, permittivity and Born charges with their ground state (8 atoms, 5×5×5 k-mesh, further k-points of its own for the field's response): 9 s on 16 vCPUs (AMD EPYC).", "pydefect, finite-size charge corrections, 10 runs: 2 to 3 s each on 4 vCPUs (AMD EPYC), summing to 23 s.", "Its runs, timed or not, include those on the perfect crystal, and the semilocal search for the defect's structures."]}}